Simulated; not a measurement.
{"formula": "Mg2C3", "space_group": "Pnnm", "property": "core-level binding energy in X-ray photoemission", "of": {"line": "Mg 2p3/2"}, "method": {"name": "HSE06 without the valence electrons' spin–orbit coupling, with a core electron taken out of one atom in a supercell of 80 atoms, and the valence electrons relaxed (ΔSCF)", "program": "dft", "known_error": "In our tests without moments, this calculation in HSE06 missed 25 measured lines of B to Ti by 0.45 eV on average, mostly on the low side."}, "notes": ["The hole leaves the supercell charged. The DFT code adds 0.41 eV for its periodic images, with the electrons' permittivity of 3.6 to 7.0 that it gives in r²SCAN.", "Counted from the valence band's top, an energy tells as much of that top as of the atom's charge, and a spectrum that is counted from the Fermi level would lie higher.", "The energies are the calculation's own, with no measured line to set their scale. In the supercell, the DFT code's search for a lower state of the electrons was off. Satellites, vibrations and surfaces are left out.", "The remaining notes are on the crystal's structure and ground state.", "The gap in r²SCAN is typically 20 to 30% too narrow, by our tests."], "values": {"binding_energy_from_the_valence_band_top_eV": 49.32, "counted_from": "the valence band's top"}, "structure": {"cell": {"a": 5.264, "b": 6.401, "c": 3.718}, "sites": [["Mg", "4g", 0.3917, 0.2089, 0], ["C", "2a", 0, 0, 0], ["C", "4g", 0.207, 0.8827, 0]], "relaxed_in": "r²SCAN", "starting_structure": "a calculated one from the Materials Project"}, "ground_state": {"method": "r²SCAN", "program": "dft", "energy_above_hull_meV_per_atom": 59, "magnetic_order": "none"}, "notes_on_the_results": {"notes": ["The same calculation in plain r²SCAN gives 51.04 eV. Part of that difference is the core's own, and alike in all of the element's crystals."]}, "run_times": {"this_property": ["HSE06 single point (10 atoms, 64 k-points): 7 s on 16 vCPUs (AMD EPYC).", "r²SCAN DFPT permittivity and Born charges with their ground state (10 atoms, 144 k-points, further k-points of its own for the field's response): 6 s on 16 vCPUs (AMD EPYC).", "pydefect, image-charge correction: 2 s on 4 vCPUs (Intel Xeon).", "HSE06 ΔSCF core-level binding energy from a ground state and a spin-polarised core-hole run (80 atoms, 2×2×2 k-mesh): 18 min on 32 vCPUs (AMD EPYC).", "r²SCAN single point (10 atoms, 64 k-points): 5 s on 4 vCPUs (AMD EPYC).", "r²SCAN ΔSCF core-level binding energy from a ground state and a spin-polarised core-hole run (80 atoms, 2×2×2 k-mesh): 2.6 min on 16 vCPUs (Intel Xeon).", "Together these used 10 vCPU-hours."]}}